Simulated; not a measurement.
{"formula": "Sr2NiAg", "space_group": "Amm2", "property": "electric field gradients and quadrupole couplings", "method": {"name": "r²SCAN", "program": "our DFT code", "known_error": "In our tests on 74 crystals, 83 quadrupole couplings of various elements lay typically 10% from the measured ones, and within 25% four times in five, though small ones can be far off."}, "notes": ["The gradients are for atoms at rest. Vzz is the tensor's principal value of largest size. A coupling is the size of eQVzz/h, for the isotope's tabulated quadrupole moment Q (Stone, IAEA, INDC(NDS)-0833, 2021). A site's number counts its element's sites in the structure's order.", "The gradient at Ni is less sure than the known error says. In our repeats of gradients over 0.3 × 10²¹ V/m² that passed our other checks, our DFT code's and VASP's sizes differed by over a quarter at 17 of 48 sites of Ni and 12 of 44 of Ir, against 4% of all others."], "caution": "Some of these results are doubtful; see the notes after them.", "values": {"sites": {"Sr1": {"Vzz_1e21_V_per_m2": -2.1, "asymmetry": 0.2, "isotope": "87Sr", "quadrupole_coupling_size_MHz": 15.5, "highest_NQR_line_MHz": 2.57}, "Sr2": {"Vzz_1e21_V_per_m2": -2.21, "asymmetry": 0.15, "isotope": "87Sr", "quadrupole_coupling_size_MHz": 16.3, "highest_NQR_line_MHz": 2.71}, "Ni": {"Vzz_1e21_V_per_m2": 1.64, "asymmetry": 0.35, "Vzz_axis": "along b", "isotope": "61Ni", "quadrupole_coupling_size_MHz": 6.42, "highest_NQR_line_MHz": 3.27}, "Ag": {"Vzz_1e21_V_per_m2": 6.8, "asymmetry": 0.92}}}, "structure": {"cell": {"a": 4.478, "b": 4.423, "c": 11.524}, "sites": [["Sr", "2a", 0, 0, 0], ["Sr", "2b", 0.5, 0, 0.2807], ["Ni", "2a", 0, 0, 0.6981], ["Ag", "2b", 0.5, 0, 0.5814]], "relaxed_in": "r²SCAN", "starting_structure": "a calculated one from the Alexandria database"}, "ground_state": {"method": "r²SCAN", "program": "our DFT code", "energy_above_hull_meV_per_atom": 110, "magnetic_order": "none"}, "notes_on_the_results": {"notes": ["By Löwdin's projections, Ni's d orbitals hold 9.02 electrons, and dxy + dx²−y² − (dxz + dyz)/2 − dz² is −0.04, with z along the axis of Vzz. These counts move charge from anions to cations, so they compare only between sites with like neighbours, and to about 0.03 electron. A positive imbalance makes Vzz more positive, but uneven p orbitals, which aren't counted, often outweigh it.", "At Sr1, Sr2 and Ag, a coarser mesh of k-points may change the gradient by up to a quarter, or by 0.04 × 10²¹ V/m² where it is small.", "Where the asymmetry is near 1, Vzz's sign and axis say little."]}, "run_times": {"this_property": ["Our DFT code, r²SCAN single point with electric field gradients, 2 runs (4 atoms): 20 s (3,600 k-points) and 41 s (9,000 k-points) on 16 vCPUs (AMD EPYC).", "Our DFT code, r²SCAN single point (4 atoms, 1,944 k-points): 2.1 min on 4 vCPUs (Intel Xeon).", "Together these used 25 vCPU-minutes."]}}